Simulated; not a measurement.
{"formula": "BaScSn", "space_group": "P4/nmm", "property": "altermagnetism and spin splitting", "method": {"name": "r²SCAN", "program": "dft", "known_error": "Its classing of a given order agreed with a second analysis for all 137 antiferromagnets in our tests, so it is as sure as the calculated order and structure."}, "notes": ["These values belong to the calculated collinear order, which may well not be the real one, and another order would have others.", "The values leave out spin–orbit coupling.", "The remaining notes are on the crystal's structure and ground state.", "r²SCAN can give a metal moments that are too large, or that the real one lacks, and can choose the wrong order."], "structure": {"origin_choice": 2, "cell": {"a": 4.856, "c": 8.777}, "sites": [["Ba", "2c", 0.25, 0.25, 0.3446], ["Sc", "2a", 0.75, 0.25, 0], ["Sn", "2c", 0.25, 0.25, 0.7903]], "relaxed_in": "r²SCAN", "starting_structure": "a calculated one from the Alexandria database"}, "values": {"is_altermagnet": false, "largest_spin_moment_within_a_sphere_μB": 0.47}, "ground_state": {"method": "r²SCAN", "program": "dft", "energy_above_hull_meV_per_atom": 17, "magnetic_order": "antiferromagnetic"}, "notes_on_the_results": {"notes": ["In the calculated order, spins are parallel out to 7.68 Å, and opposed in all of the Sc–Sc pairs at 8.78 Å and in all at 9.42 Å. The real crystal's pattern can be another.", "It isn't an altermagnet, since a translation takes one spin's atoms to the other's, which makes the two spins' bands the same at every k-point. None of the orders that were searched is one."]}}